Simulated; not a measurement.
{"formula": "BaY2Si2O7F2", "space_group": "P-1", "property": "elastic stiffness", "method": {"name": "r²SCAN, from the stresses under strains of about 1% with the atoms relaxed, at 0 K", "program": "dft", "known_error": "In our tests of r²SCAN on semiconductors and insulators without moments, the bulk modulus was typically 6% from the measured one (167 crystals), and the shear modulus 4%, mostly too high (57)."}, "notes": ["The constants are the independent ones, in Voigt's notation, with x along a and y in the plane of a and b.", "The first three moduli are a polycrystal's, as Hill's means of Reuss's and Voigt's bounds, and they give the sound speeds and the Debye temperature. The hydrostatic bulk modulus is a single crystal's, in the limit of zero pressure. The minimum conductivity is Cahill's estimate of what vibrations alone would carry in the same solid fully disordered, at high temperature, and isn't the crystal's.", "An elastically stable crystal can still have unstable vibrations.", "The remaining notes are on the crystal's structure and ground state.", "The gap in r²SCAN is typically 20 to 30% too narrow, by our tests."], "values": {"bulk_modulus_GPa": 93.8, "shear_modulus_GPa": 53.6, "young_modulus_GPa": 135, "poisson_ratio": 0.26, "elastically_stable": true, "elastic_constants_GPa": {"C11": 142, "C12": 52.1, "C13": 74.9, "C22": 179, "C23": 71.4, "C33": 187, "C44": 53.9, "C55": 80.9, "C66": 50.0, "C14": -5.6, "C15": -4.7, "C16": -28.4, "C24": -10.4, "C25": -3.4, "C26": -21.2, "C34": -4.0, "C35": 6.0, "C36": -1.8, "C45": 7.9, "C46": -3.7, "C56": -7.6}, "density_g_per_cm3": 4.63, "hydrostatic_bulk_modulus_GPa": 87.2, "bulk_modulus_bounds_GPa": [87.2, 100], "shear_modulus_bounds_GPa": [49.6, 57.6], "universal_anisotropy_index": 0.96, "bulk_over_shear_modulus": 1.75, "young_moduli_along_x_y_z_GPa": [93.6, 139, 128], "linear_compressibilities_along_x_y_z_per_TPa": [5.97, 4.01, 1.49], "longitudinal_sound_speed_km_per_s": 5.98, "transverse_sound_speed_km_per_s": 3.4, "mean_sound_speed_km_per_s": 3.78, "debye_temperature_K": 474, "minimum_lattice_thermal_conductivity_W_per_m_K": 1.3}, "structure": {"cell": {"a": 5.168, "b": 6.842, "c": 11.744, "alpha": 92.96, "beta": 102.14, "gamma": 111.48}, "sites": [["Ba", "2i", 0.094, 0.3803, 0.2497], ["Y", "2i", 0.1729, 0.2017, 0.624], ["Y", "2i", 0.3166, 0.1948, 0.9559], ["Si", "2i", 0.2722, 0.9321, 0.218], ["Si", "2i", 0.372, 0.7516, 0.5656], ["O", "2i", 0.0215, 0.2737, 0.7909], ["O", "2i", 0.1272, 0.8534, 0.5558], ["O", "2i", 0.1722, 0.0587, 0.1168], ["O", "2i", 0.2942, 0.554, 0.6399], ["O", "2i", 0.3171, 0.0689, 0.3476], ["O", "2i", 0.4253, 0.7027, 0.4395], ["O", "2i", 0.448, 0.1183, 0.7846], ["F", "2i", 0.2862, 0.8261, 0.9457], ["F", "2i", 0.346, 0.4817, 0.0705]], "relaxed_in": "r²SCAN", "starting_structure": "a measured one from the Crystallography Open Database"}, "ground_state": {"method": "r²SCAN", "program": "dft", "energy_above_hull_meV_per_atom": 0, "magnetic_order": "none"}, "run_times": {"this_property": ["r²SCAN relaxation in a fixed cell for the elastic constants, 13 runs (28 atoms, 60 k-points): from 16 s (2 steps) to 39 s (6 steps) on 16 vCPUs, summing to 6.5 min."]}}